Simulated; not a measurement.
{"formula": "La2ZnMnO6", "space_group": "P2_1/c", "property": "Bader charges", "method": {"name": "r²SCAN+U (U = 1.7 eV on Mn), with Bader's analysis of the density", "program": "our DFT code", "known_error": "In our tests on over 100 crystals, our DFT code's and VASP's mean charges of an element differed by 0.01 e in the median, and by about 0.3 e at most, in perchlorates, where our DFT code's match a calculation with all the electrons."}, "notes": ["A Bader charge is not an oxidation state: in a salt it's usually smaller, and in an alloy it also counts how the atoms share the space.", "Our own script averages the atoms' charges, and gives any maximum of the density on a bond between two like atoms of a non-metal or metalloid to those atoms.", "The remaining notes are on the crystal's structure and ground state.", "In our tests on oxides, the gap in r²SCAN with a U missed measured ones by 0.5 eV on average, and was about as often too wide as too narrow.", "r²SCAN+U can choose the wrong magnetic order, or give one to a crystal that really has none."], "values": {"mean_charges_e": {"La": 2.16, "Zn": 1.39, "Mn": 1.98, "O": -1.28}, "mean_basin_volumes_Å3": {"La": 17.3, "Zn": 8.0, "Mn": 6.5, "O": 11.6}}, "structure": {"cell": {"a": 5.529, "b": 5.511, "c": 9.534, "beta": 125.23}, "sites": [["La", "4e", 0.2557, 0.0271, 0.7499], ["Zn", "2a", 0, 0, 0], ["Mn", "2d", 0.5, 0, 0.5], ["O", "4e", 0.1892, 0.0113, 0.2607], ["O", "4e", 0.2712, 0.7121, 0.038], ["O", "4e", 0.3288, 0.2305, 0.0388]], "relaxed_in": "r²SCAN+U (U = 1.7 eV on Mn)", "starting_structure": "a guess, made by putting other elements into another crystal's structure, and relaxing or resizing it with learned potentials"}, "ground_state": {"method": "r²SCAN+U", "program": "our DFT code", "energy_above_hull_meV_per_atom": 0, "magnetic_order": "antiferromagnetic"}, "run_times": {"this_property": ["Our DFT code, r²SCAN+U single point with Bader charges (40 atoms, 96 k-points, spin-polarised): 2.7 min on 16 vCPUs (AMD EPYC)."]}}